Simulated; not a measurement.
{"material": "amorphous Sb₅₃As₁₀Te₃₀S₇", "family": "selector and phase-change alloys", "design": {"base": "Sb", "second": "As", "second_percent": 10, "third": "Te", "third_percent": 30, "fourth": "S", "fourth_percent": 7}, "nominal_atomic_percent": {"As": 10.0, "S": 7.0, "Sb": 53.0, "Te": 30.0}, "method": "One cell of this glass, which learned potentials quenched from the melt and DFT then relaxed. One cell's values scatter about the glass's. The melts were cooled under a load, which was chosen to bring six trial glasses near their measured densities. So fast a quench leaves more disorder than a real glass has, and the composition may really crystallise or unmix. VASP then calculated the cells in r²SCAN+rVV10 at one k-point, without spin. A cell counts as relaxed if no force is over 0.15 eV/Å. A learned potential proposes how the ions follow a strain or a field, and directions in which it slides are pinned. That can leave one cell's modulus a fifth too high. The moduli are Voigt's averages, an upper bound. Neighbours are counted within 0.4 Å of the sum of their covalent radii but not across four-membered rings, and their means are over the atoms. The mean bond length averages each kind of bond's median. The formation energy is from the elements' crystals and molecules, whose runs had their own cutoff and k-meshes, with no correction. The electrons' responses are plain r²SCAN's. The spectrum is of independent electrons on a finer mesh, with the empty bands raised by HSE06's shift. Tauc's line is fitted where α is 100,000 to 400,000 per cm. The index is at 1550 nm, from that spectrum alone. The index leaves out the defects' absorption, below the Tauc gap or under 0.25 eV in r²SCAN. A nearly gapless cell's index can be a fifth from the others'.", "check_against_measurements": {"summary": "Against measurements on chalcogenide films and glasses, this method's mean error, and its root-mean-square error in a change, were: density 3% low and 4% (32 cases, and 1 with no value); Young's modulus 14% low and 20% (32 cases); index 7% high and 11% (18 cases); dielectric constant κ 4% high and 24% (8 cases, and 2 with no value); Tauc gap 22% low and 29% (27 cases). Over amorphous materials of all sorts, they were 1% high and 2% for 50 bond lengths, and 1% high and 13% for 53 coordination numbers. Between like materials the Tauc gap did no better than predicting no change. There were too few cases to judge dielectric constant κ. No formation energy or thermal conductivity was compared.", "properties": {"density": {"bar": "met", "least_change_taken_as_resolved": "10%"}, "Young's modulus": {"bar": "missed, with an error in a change of 20%, against a bar of 13% and 44% for predicting no change", "least_change_taken_as_resolved": "22%"}, "refractive index": {"bar": "missed, with an error in a change of 11%, against a bar of 3.5% and 22% for predicting no change", "least_change_taken_as_resolved": "13%"}, "mean bond length": {"bar": "missed, with an error in a change of 2.7% among films, against a bar of 2% and 22% for predicting no change", "least_change_taken_as_resolved": "4%"}, "mean coordination number": {"bar": "missed, with an error in a change of 13% (15% among films), against a bar of 10% and 69% for predicting no change", "least_change_taken_as_resolved": "17%"}}, "failed": {"Tauc gap, between like materials": "an error in a change of 29%, against a bar of 9% and 24% for predicting no change"}}, "atoms_in_the_cell": {"As": 10, "S": 7, "Sb": 54, "Te": 31}, "density_g_per_cm3": 5.654, "youngs_modulus_gpa": 21.72, "mean_coordination": 2.745, "mean_bond_length_angstrom": 2.809, "formation_energy_ev_per_atom": 0.035, "bulk_modulus_gpa": 19.213, "shear_modulus_gpa": 8.28, "failures": [], "structure_from_the_learned_potential": {"cubic_cell_side_angstrom": 14.75, "positions_angstrom": {"As": [[8.66, 0.927, 1.536], [8.115, 0.26, 3.841], [5.277, 7.89, 0.646], [3.039, 0.303, 6.336], [13.283, 4.16, 2.232], [10.71, 14.499, 0.973], [6.384, 13.312, 3.323], [4.778, 10.273, 5.092], [3.539, 4.585, 14.185], [13.053, 7.385, 14.357]], "S": [[6.4, 3.949, 9.54], [13.702, 11.174, 0.693], [11.003, 12.45, 12.062], [13.493, 2.178, 10.24], [4.653, 10.172, 12.786], [2.106, 12.843, 12.786], [1.496, 6.355, 2.373]], "Sb": [[4.692, 3.746, 11.51], [13.669, 12.447, 7.729], [1.19, 1.196, 8.107], [6.135, 8.991, 7.007], [10.029, 1.478, 12.029], [13.872, 14.396, 13.444], [3.43, 4.72, 3.237], [13.286, 10.241, 9.582], [13.723, 11.142, 12.295], [2.862, 13.588, 0.355], [5.233, 10.565, 0.594], [10.142, 13.545, 4.881], [14.153, 4.659, 8.364], [1.767, 4.037, 5.517], [8.032, 10.98, 14.666], [7.371, 5.021, 6.179], [12.213, 0.02, 10.866], [13.505, 6.596, 10.484], [9.305, 6.261, 4.422], [6.69, 10.088, 3.301], [5.61, 12.717, 5.858], [1.097, 5.75, 11.951], [11.622, 9.625, 13.727], [14.562, 5.686, 4.036], [10.532, 3.676, 10.061], [4.319, 12.5, 11.802], [11.071, 7.15, 8.47], [4.635, 6.527, 7.407], [1.597, 9.1, 4.668], [8.164, 5.142, 10.808], [1.79, 3.115, 0.832], [11.715, 6.347, 1.744], [5.784, 4.466, 0.821], [4.578, 2.391, 7.034], [7.257, 9.745, 12.144], [11.621, 2.986, 3.949], [7.007, 7.271, 2.872], [0.548, 1.759, 11.924], [9.052, 3.477, 2.682], [7.197, 7.252, 13.627], [2.373, 7.427, 9.045], [10.564, 11.203, 9.857], [14.444, 3.881, 13.672], [0.146, 8.957, 0.796], [1.442, 1.405, 4.47], [5.633, 1.559, 0.783], [11.915, 1.683, 14.27], [3.311, 1.392, 13.888], [9.068, 9.651, 5.041], [14.182, 11.85, 2.992], [8.82, 13.503, 12.818], [3.263, 7.191, 13.737], [7.045, 1.093, 10.125], [2.334, 10.309, 9.147]], "Te": [[8.214, 11.957, 6.698], [13.91, 0.919, 6.127], [13.604, 9.141, 3.917], [2.221, 11.207, 2.841], [4.452, 6.993, 4.597], [9.22, 2.943, 6.945], [7.16, 0.912, 7.267], [4.953, 6.733, 11.482], [0.363, 14.647, 1.306], [11.566, 5.158, 6.466], [12.16, 0.288, 3.118], [4.298, 0.172, 2.987], [5.909, 13.61, 13.897], [11.695, 5.192, 12.137], [1.654, 11.266, 6.573], [8.281, 7.029, 8.609], [0.974, 9.259, 12.766], [5.129, 10.625, 9.037], [11.179, 14.036, 8.387], [10.135, 8.715, 11.479], [0.179, 7.249, 7.316], [7.073, 3.115, 13.196], [0.73, 13.578, 9.556], [9.031, 8.391, 0.945], [5.814, 3.115, 4.512], [11.287, 9.576, 7.082], [9.931, 4.671, 0.307], [4.272, 0.842, 10.169], [10.505, 11.356, 3.158], [7.646, 12.999, 10.338], [2.033, 4.125, 9.811]]}}, "structure_relaxed_by_dft": {"cubic_cell_side_angstrom": 15.005, "positions_angstrom": {"As": [[8.827, 1.31, 1.774], [8.23, 0.435, 4.0], [5.264, 7.922, 0.707], [3.245, 0.186, 6.419], [13.482, 4.447, 2.173], [10.712, 14.983, 1.082], [6.731, 13.565, 3.34], [4.909, 10.501, 5.201], [3.692, 4.734, 14.322], [13.243, 7.555, 14.588]], "S": [[6.6, 3.963, 9.796], [14.104, 11.348, 0.584], [11.056, 12.523, 12.235], [13.64, 2.092, 10.55], [4.596, 10.311, 13.032], [2.09, 13.08, 12.932], [1.66, 6.4, 2.325]], "Sb": [[4.808, 3.817, 11.708], [13.776, 12.598, 7.891], [1.337, 1.054, 8.146], [6.228, 9.196, 7.14], [10.246, 1.338, 12.257], [13.891, 14.69, 13.879], [3.588, 4.784, 3.333], [13.403, 10.406, 9.792], [13.961, 11.32, 12.449], [2.831, 13.864, 0.219], [5.241, 10.579, 0.96], [10.368, 14.053, 4.902], [14.416, 4.573, 8.658], [1.844, 4.005, 5.463], [7.863, 11.277, 14.969], [7.532, 5.115, 6.461], [12.462, 14.904, 11.018], [13.652, 6.491, 10.739], [9.356, 6.558, 4.731], [6.826, 10.158, 3.387], [5.921, 12.922, 5.864], [1.118, 5.757, 12.083], [11.852, 9.794, 13.897], [14.981, 5.772, 3.976], [10.687, 3.595, 10.41], [4.295, 12.613, 11.962], [11.326, 7.38, 8.619], [4.692, 6.727, 7.412], [1.521, 9.34, 4.764], [8.344, 5.222, 11.04], [1.942, 3.318, 0.724], [11.921, 6.664, 1.807], [5.873, 4.442, 0.785], [4.806, 2.269, 7.181], [7.038, 9.949, 12.482], [11.959, 3.284, 4.054], [7.137, 7.323, 3.028], [0.49, 1.595, 12.204], [9.277, 3.892, 3.051], [7.295, 7.49, 14.007], [2.418, 7.468, 9.127], [10.651, 11.218, 10.087], [14.785, 3.864, 13.863], [0.17, 9.086, 0.709], [1.733, 1.277, 4.479], [5.766, 1.495, 0.649], [11.982, 1.804, 14.547], [3.341, 1.432, 14.06], [9.526, 10.049, 4.927], [14.357, 12.075, 2.915], [8.906, 13.642, 12.887], [3.401, 7.376, 13.837], [7.157, 1.021, 10.235], [2.317, 10.337, 9.273]], "Te": [[8.509, 12.078, 6.711], [14.429, 0.741, 6.078], [13.826, 9.341, 3.866], [2.154, 11.525, 3.051], [4.419, 7.18, 4.633], [9.548, 3.123, 7.083], [7.402, 0.977, 7.395], [5.103, 6.794, 11.622], [0.325, 14.935, 1.322], [11.815, 5.186, 6.785], [12.309, 0.549, 3.16], [4.558, 0.026, 2.899], [5.911, 13.753, 13.999], [11.873, 5.116, 12.471], [1.539, 11.374, 6.781], [8.506, 7.104, 8.801], [0.901, 9.345, 12.892], [5.081, 10.824, 9.136], [11.371, 14.28, 8.557], [10.324, 8.771, 11.706], [0.166, 7.143, 7.482], [7.164, 3.276, 13.437], [0.631, 13.761, 9.674], [9.082, 8.738, 0.977], [5.916, 3.242, 4.671], [11.521, 9.737, 7.05], [9.944, 5.046, 0.579], [4.404, 0.805, 10.249], [10.676, 11.961, 3.036], [7.693, 13.158, 10.416], [1.999, 3.972, 10.042]]}}, "run_times": ["melt and quench on a learned NEP in LAMMPS, and an anneal on PET-MAD-S 1.6, 6 runs (98 to 102 atoms): 1,077 to 1,927 s each on 4 vCPUs (AMD EPYC).", "r²SCAN+rVV10 relaxation in VASP, 6 runs (98 to 102 atoms): 1,052 to 2,311 s each on 16 vCPUs (AMD EPYC).", "a step, with no result, 4 runs: 101 to 16,257 s each on 16 vCPUs (AMD EPYC).", "r²SCAN+rVV10 elastic constants in VASP, 5 runs (98 to 102 atoms): 790 to 1,783 s each on 16 vCPUs (AMD EPYC, Intel Xeon).", "HSE06 levels in VASP, 4 runs (98 to 102 atoms): 158 to 556 s each on 16 vCPUs (AMD EPYC, Intel Xeon).", "r²SCAN optical spectrum in VASP, 4 runs (98 to 102 atoms): 786 to 1,518 s each on 16 vCPUs (AMD EPYC).", "r²SCAN+rVV10 elastic constants in VASP, with no result: 393 s on 16 vCPUs (AMD EPYC)."]}